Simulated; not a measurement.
{"formula": "CuP2", "space_group": "P2_1/c", "property": "the band gap in LAK, TASK, mTASK or HLE17, semilocal stand-ins for a hybrid", "method": {"name": "a meta-GGA made for gaps, starting from the crystal as relaxed in r²SCAN", "program": "VASP 6.6.1", "settings": {"functional": "TASK"}, "run_in": "TASK", "in_general": "Each meta-GGA is self-consistent on the ground state's structure and magnetic order, without spin–orbit coupling. In our tests against measured gaps, mean errors for s–p semiconductors and wide-gap insulators were: TASK +0.1 and −0.5 eV, mTASK +0.4 and +0.5, LAK −0.2 and −2.4, HLE17 −0.3 and −1.7, and r²SCAN −0.6 and −2.5. All were low for oxides with empty d shells, and TASK averaged −0.7 in oxides and fluorides. VASP gives the levels, and our own scripts find the band edges. Any check in GPAW calls Libxc through a wrapper of our own for LAK and HLE17, and makes some of its PAW files afresh."}, "values": {"band_gap_in_TASK_in_eV": 1.19, "excess_of_the_least_direct_gap_over_the_band_gap_in_TASK_in_eV": 0.01}, "structure": {"cell": {"a": 5.769, "b": 4.793, "c": 7.506, "beta": 112.53}, "sites": [["Cu", "4e", 0.1459, 0.0398, 0.42], ["P", "4e", 0.2448, 0.7202, 0.6996], ["P", "4e", 0.4072, 0.1164, 0.0807]], "relaxed_in": "r²SCAN", "starting_structure": "a measured one from the Crystallography Open Database"}, "notes_on_the_results": {"notes": ["Band gap in TASK, by VASP, on the structure that r²SCAN gave: 1.19 eV, indirect, from a point near k = (0.01, 0, −0.2) to a point near k = (0.06, 0, −0.19). At their nearest, the two edges' k-points lie 0.06 Å⁻¹ apart. The least direct gap is 1.21 eV, at a point near k = (0.01, 0, −0.19). Here k is in the reciprocal axes of the conventional cell.", "Band gap in r²SCAN itself, by our DFT code in the ground state: 1.00 eV, indirect, from a point near k = (0.02, 0, −0.23) to a point near k = (0.07, 0, 0.19)."]}, "run_times": {"this_calculation": ["VASP, TASK ground state and band-edge search (12 atoms, 48 k-points): 9.8 min on 16 vCPUs (Intel Xeon)."]}}